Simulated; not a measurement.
{"formula": "YZn4Ga2", "space_group": "Cmmm", "property": "plasma frequency and Fermi velocity", "method": {"name": "r²SCAN", "program": "The DFT code and BoltzTraP2 26.3.1", "known_error": "In our tests on 28 metals, its plasma frequencies missed the measured ones by 13% in the median and were mostly too high, most of all in the magnets Fe and FeSn, at 1.7 and 2.6 times the measured."}, "notes": ["BoltzTraP2 interpolated the bands from 290 irreducible k-points. The sums over the Fermi surface are at 300 K, without spin–orbit coupling. The plasma frequency is Drude's, unscreened. All electrons are taken to have one mean free path λ, which isn't calculated. Correlations that make electrons heavier are left out."], "values": {"plasma_frequency_eV": 5.96, "rms_fermi_velocity_1e5_m_per_s": 9.2, "resistivity_times_mean_free_path_1e-16_ohm_m2": 13.5, "lowest_plasma_frequency_eV": 5.85, "highest_plasma_frequency_eV": 6.09, "resistivity_times_mean_free_path_along_best_axis_1e-16_ohm_m2": 12.8, "resistivity_times_mean_free_path_along_worst_axis_1e-16_ohm_m2": 14.0}, "structure": {"cell": {"a": 4.058, "b": 14.503, "c": 4.017}, "sites": [["Y", "2a", 0, 0, 0], ["Zn", "4i", 0, 0.3093, 0], ["Zn", "4j", 0, 0.1861, 0.5], ["Ga", "4j", 0, 0.4161, 0.5]], "relaxed_in": "r²SCAN", "starting_structure": "a calculated one from the Alexandria database"}, "ground_state": {"method": "r²SCAN", "program": "dft", "energy_above_hull_meV_per_atom": 46, "magnetic_order": "none"}, "notes_on_the_results": {"notes": ["The plasma frequency is 6.09 eV along b, 5.94 along a and 5.85 along c, with a root mean square of 5.96. On their own k-mesh, these sums have 0.27 states per eV and atom at the Fermi level.", "The resistivity times λ is 12.8 × 10⁻¹⁶ Ω m² along b, 13.7 along a and 14.0 along c, with a harmonic mean of 13.5."]}, "run_times": {"this_property": ["r²SCAN single point with band energies (7 atoms, 400 k-points, bands at 132 k-points): 21 s on 4 vCPUs (Intel Xeon).", "r²SCAN single point with band energies, 2 runs (7 atoms, 400 k-points): 8 s (bands at 290 k-points) and 11 s (bands at 320 k-points) on 16 vCPUs (AMD EPYC).", "BoltzTraP2, band interpolation and Boltzmann transport, 2 runs (7 atoms, 4 bands): 11 s (290 irreducible k-points) and 13 s (132 irreducible k-points) on 4 vCPUs (Intel Xeon).", "Together these used 8.1 vCPU-minutes."]}}